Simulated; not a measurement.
{"formula": "LuN", "space_group": "Fm-3m", "property": "infrared spectrum", "method": {"name": "r²SCAN, from the harmonic vibrations at Γ and the Born charges", "program": "dft", "known_error": "In our tests of r²SCAN on 200 measured infrared and Raman lines of 41 crystals, half of the frequencies were within 1.6% and nine in ten within 7%, soft ones worst, but no intensity was compared with a measurement."}, "notes": ["In our runs in r²SCAN the transverse optical mode of such rare-earth nitrides was soft, and imaginary in LaN, NdN and SmN, whose measured structures are cubic. Other calculations also find cubic LaN unstable at 0 K, but stable at 500 K (Chen et al., arXiv:2104.12879). So the real mode may be much stiffer at room temperature, and any value that rests on it is doubtful.", "By symmetry, the optical modes are T1u, seen in infrared spectra alone.", "The lines are at their harmonic, transverse frequencies. Stability away from Γ wasn't calculated. Intensities are areas, averaged over directions and for a mole of the formula as it's written. A relative one has the largest as 100. Only the main shares of the kinetic energy are given."], "caution": "Some of these results are doubtful; see the notes after them.", "structure": {"cell": {"a": 4.737}, "sites": [["Lu", "4a", 0, 0, 0], ["N", "4b", 0.5, 0.5, 0.5]], "relaxed_in": "r²SCAN", "starting_structure": "a measured one from the Crystallography Open Database"}, "values": {"infrared_active_lines": 1, "strongest_line_cm-1": null}, "measured": ["The measured highest infrared-active phonon that isn't an LO mode is 273 cm⁻¹, by infrared spectroscopy (quoted by Markwitz et al., arXiv:2608.29994, 2026).", "A measured frequency includes anharmonicity, which a harmonic one leaves out, and a mode that the measurement doesn't see can lie higher."], "ground_state": {"method": "r²SCAN", "program": "dft", "energy_above_hull_meV_per_atom": 0, "magnetic_order": "none"}, "notes_on_the_results": {"notes": ["In r²SCAN the gap is only 0.20 eV, under the 0.3 eV that we ask of an infrared spectrum. So the spectrum's numbers are only as calculated, and none but the number of lines counts as a value.", "The Born charges, as means over directions and each element's atoms, are 4.36 for Lu and −4.36 for N. A flat surface's strongest phonon polariton, at which the permittivity is −1, lies at 525 cm⁻¹.", "The remaining notes are on the crystal's structure and ground state.", "In r²SCAN, a gap as narrow as this crystal's is often half the real one, or less."]}, "run_times": {"this_property": ["r²SCAN DFPT Γ-point phonons, permittivity and Born charges with their ground state (2 atoms, 9×9×9 k-mesh, 14×14×14 k-mesh for the density and further k-points of its own for the field's response): 16 s on 4 vCPUs (AMD EPYC)."]}}